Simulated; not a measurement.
{"material": "amorphous As₁₁Ge₁₁Se₇₈", "nominal_atomic_percent": {"As": 11.0, "Ge": 11.0, "Se": 78.0}, "how_its_cells_were_made": "A learned potential (a NEP) cooled 6 melts of about 100 atoms (starting temperature 1200 K) at 0.7 K/ps, under 0.3 GPa, and another, PET-MAD, annealed them. VASP, in r²SCAN+rVV10 without spin, then relaxed each glass's atoms and volume at 0 K. The melts were cooled under a load, which was chosen to bring six trial glasses near their measured densities. So fast a quench leaves more disorder than a real glass has, and the composition may really crystallise or unmix.", "cell": "Number 4 of 6. One cell's values scatter about the glass's.", "atoms_in_the_cell": {"As": 12, "Ge": 11, "Se": 80}, "structure": {"method": "A learned potential's quench, last relaxed in r²SCAN+rVV10 by our DFT code.", "cubic_cell_side_angstrom": 14.69, "positions_angstrom": {"As": [[5.23, 5.27, 3.27], [10.25, 11.45, 0.39], [3.17, 13.63, 14.5], [12.86, 11.54, 12.98], [10.43, 13.35, 4.49], [8.07, 13.71, 1.84], [14.63, 6.95, 5.67], [11.73, 3.67, 12.72], [13.2, 3.65, 4.74], [10.49, 9.68, 3.37], [9.79, 8.21, 11.1], [3.58, 6.91, 0.69]], "Ge": [[3.98, 2.8, 11.67], [13.78, 0.17, 4.61], [8.65, 6.4, 2.55], [12.08, 0.01, 11.25], [10.11, 3.71, 0.99], [2.4, 10.26, 13.76], [14.09, 10.82, 8.64], [8.08, 11.03, 5.69], [0.49, 11.8, 5.06], [5.77, 11.45, 14.19], [2.46, 2.36, 0.11]], "Se": [[1.4, 5.92, 0.12], [7.05, 5.97, 7.96], [1.07, 1.68, 12.99], [1.6, 4.06, 1.53], [1.22, 12.12, 14.64], [0.53, 4.87, 4.61], [9.71, 2.99, 3.24], [4.03, 7.99, 10.25], [12.96, 13.98, 9.14], [2.23, 13.33, 5.49], [9.76, 12.39, 6.62], [12.1, 5.06, 0.93], [0.75, 0.28, 6.36], [1.69, 3.36, 11.47], [4.58, 3.09, 13.97], [13.49, 2.56, 7.03], [7.52, 9.01, 10.95], [10.17, 5.2, 3.96], [6.66, 7.21, 3.53], [5.5, 11.66, 9.47], [2.66, 7.24, 11.95], [3.36, 6.7, 8.31], [7.24, 1.15, 1.1], [10.47, 11.41, 12.65], [2.4, 0.46, 1.53], [3.51, 2.6, 4.6], [14.25, 5.54, 8.9], [13.43, 3.54, 14.39], [13.05, 13.95, 13.26], [0.28, 8.8, 2.76], [1.02, 8.91, 12.38], [10.45, 8.54, 5.55], [3.11, 9.23, 1.07], [5.14, 4.31, 10.27], [4.31, 4.61, 5.45], [5.9, 11.93, 5.87], [6.33, 0.37, 13.69], [7.29, 3.34, 10.53], [13.92, 12.88, 3.33], [13.15, 7.81, 3.96], [5.11, 2.01, 7.72], [6.66, 8.1, 12.93], [10.51, 9.26, 9.05], [7.31, 4.02, 6.56], [10.13, 2.2, 13.86], [8.2, 5.12, 0.63], [5.08, 1.06, 5.6], [4.29, 0.53, 10.93], [8.28, 8.79, 6.47], [4.22, 11.05, 12.44], [3.32, 6.68, 3.06], [9.64, 3.73, 6.8], [2.62, 10.34, 7.53], [6.3, 13.12, 7.85], [12.44, 10.08, 10.2], [0.63, 3.64, 7.93], [10.32, 2.95, 8.88], [0.17, 12.74, 9.85], [7.37, 13.0, 13.27], [4.67, 12.47, 1.33], [13.3, 11.43, 6.5], [10.36, 13.76, 1.05], [5.28, 7.29, 7.11], [10.07, 8.08, 1.63], [12.7, 2.28, 11.0], [9.94, 0.57, 8.76], [12.6, 10.96, 0.63], [0.98, 9.07, 8.61], [3.19, 11.97, 9.13], [9.73, 6.05, 10.03], [8.42, 14.64, 4.04], [14.01, 2.01, 3.15], [7.17, 9.56, 14.69], [8.33, 10.74, 3.35], [8.6, 4.81, 11.73], [1.61, 9.82, 4.39], [12.86, 6.27, 7.17], [3.27, 0.97, 8.88], [9.69, 14.6, 10.98], [11.66, 0.35, 5.71]]}}, "density": {"method": "The volume that VASP's r²SCAN+rVV10 gave after the learned potential's quench.", "known_error": "It was about 4% under the measured density in 32 chalcogenide glasses and films.", "g_per_cm3": 4.2}, "thermal_conductivity": {"method": "Calculated by the harmonic theory of Allen and Feldman, in r²SCAN+rVV10 without spin, by our plane-wave PAW DFT code. That relaxed the cell's atoms again at its volume, to 0.003 eV/Å, and found its force constants by perturbation theory, at 300 eV and Γ. They were interpolated to 4×4×4 wavevectors, with the long-ranged forces of the Born charges. A mode's diffusivity sums its couplings to the others by the heat flux, and we gave that sum's delta function a Gaussian's standard deviation of 0.36 meV, which is four spacings of the lower half of the modes. The modes have Bose–Einstein statistics, and the structure is frozen at every temperature. Anharmonicity, the long free paths of sound waves, any electrons' heat and a film's interfaces are left out.", "known_error": "It usually reads low, and it failed its check on changes. For about 35 chalcogenide glasses and films at room temperature, it gave a median of about 0.75 of the measured value, and 0.6 to 1.15 for eight in ten. Most bulk selenides read about 0.7, as did Ge₂Sb₂Te₅, the best-measured film, while one laboratory's films and two Te-rich glasses mostly read high. It followed the changes among bulk Ge–Ga–Se glasses, but among like tellurides it did worse than assuming none. Other temperatures are unchecked, and many such glasses soften or crystallise below 600 K.", "at_300_k_w_per_m_k": 0.136, "along_x_y_and_z_at_300_k_w_per_m_k": [0.132, 0.152, 0.125], "by_temperature_w_per_m_k": {"100 K": 0.124, "150 K": 0.131, "200 K": 0.134, "250 K": 0.135, "300 K": 0.136, "400 K": 0.137, "500 K": 0.138, "600 K": 0.138}}, "dielectric_response": {"method": "Perturbation theory in r²SCAN+rVV10 by our DFT code, on one shifted k-point, with the ions' part from the harmonic modes at Γ. One soft mode can dominate that part in a cell.", "known_error": "These weren't checked against measurements, and defect levels in a quenched cell's gap can inflate them. In 99 chalcogenide cells the electronic constant was a median 6% above that of a method in VASP, and the static one 9%.", "electronic_dielectric_constant": 6.8, "static_dielectric_constant": 8.5, "mean_born_charges_e": {"As": 1.69, "Ge": 2.36, "Se": -0.58}}, "run_times": ["r²SCAN+rVV10 relaxation, perturbation theory with a field and Allen–Feldman sums in our DFT code (103 atoms): 3,036 s on 16 vCPUs (AMD EPYC)."]}